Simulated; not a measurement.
{"formula": "InGeO3", "space_group": "P-31m", "property": "band gap under pressure", "method": {"name": "r²SCAN, from cells of slightly less and more volume with the shape and atoms relaxed, at 0 K", "program": "dft", "known_error": "In our tests of r²SCAN on nine mostly stiff crystals without moments, the gap's dE/d ln V was on average 1.0 eV from the measured one and its dE/dP 7 meV per GPa, though a soft crystal's error per GPa can be many times that."}, "notes": ["The remaining notes are on the crystal's structure and ground state.", "The gap of an oxide of Zn, Cd, In or tetravalent Sn in r²SCAN is often half the real one."], "structure": {"cell": {"a": 5.316, "c": 5.959}, "sites": [["In", "2c", "1/3", "2/3", 0], ["Ge", "2e", 0, 0, 0.2967], ["O", "6k", 0.317, 0, 0.1973]], "relaxed_in": "r²SCAN", "starting_structure": "a calculated one from the Alexandria database"}, "values": {"gap_slope_with_pressure_meV_per_GPa": 73.7, "gap_slope_with_log_volume_eV": -8.32, "least_direct_gap_slope_with_log_volume_eV": -9.74, "hydrostatic_bulk_modulus_GPa": 113}, "ground_state": {"method": "r²SCAN", "program": "dft", "energy_above_hull_meV_per_atom": 82, "band_gap_eV": 1.92, "magnetic_order": "none"}, "notes_on_the_results": {"notes": ["With 2% less and more volume (steps of 0.02 in ln V), and the shape and atoms relaxed, the pressure changes by +2.37 and −2.15 GPa, which is a bulk modulus of 113 GPa. Each 1% of volume changes a by 0.24% and c by 0.52%.", "The r²SCAN gap changes by +163 meV when squeezed and by −170 meV when stretched, so dE/d ln V is −8.32 eV and dE/dP is 73.7 meV per GPa.", "The least direct gap changes by +192 meV when squeezed and by −198 meV when stretched, so its dE/d ln V is −9.74 eV and its dE/dP is 86.3 meV per GPa."]}, "run_times": {"this_property": ["r²SCAN relaxation in a fixed cell, 5 runs (10 atoms, 7×7×7 k-mesh): from 6 s (1 step) to 11 s (5 steps) on 16 vCPUs (AMD EPYC), summing to 41 s.", "r²SCAN single point with band energies, 3 runs (10 atoms, 81 k-points, bands at 41 k-points): 10 to 11 s each on 4 vCPUs (AMD EPYC), summing to 32 s.", "Together these used 13 vCPU-minutes."]}}